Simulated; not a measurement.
{"formula": "Cr2S3", "space_group": "R-3c", "property": "electric field gradients and quadrupole couplings", "method": {"name": "r²SCAN", "program": "dft", "known_error": "In our tests on 74 crystals, none a known magnet or with a U, 83 quadrupole couplings lay typically 10% from the measured ones, but small ones can be far off, and in four salts with nearly degenerate d orbitals Fe's Mössbauer splittings were mostly 1.6 to 3 times too large."}, "notes": ["The gradients are for atoms at rest. Vzz is the tensor's principal value of largest size. A coupling is the size of eQVzz/h, for the isotope's tabulated quadrupole moment Q (Stone, IAEA, INDC(NDS)-0833, 2021).", "The gradients are those of the magnetic state, whose order, uneven filling of the orbitals or slight distortion can give a site a gradient or an asymmetry that the structure's symmetry forbids. Where it makes a site's atoms differ, the largest is given. An NQR line leaves out the hyperfine field of that order, which would split it.", "The remaining notes are on the crystal's structure and ground state.", "r²SCAN can choose the wrong magnetic order, or give one to a crystal that really has none."], "caution": "The crystal's structure or ground state is in some doubt; see the notes after the results.", "structure": {"cell": {"a": 6.036, "c": 16.265}, "sites": [["Cr", "12c", 0, 0, 0.1536], ["S", "18e", 0.3065, 0, 0.25]], "relaxed_in": "r²SCAN", "starting_structure": "a guess, made by putting other elements into a known structure and scaling its cell"}, "values": {"sites": {"Cr": {"Vzz_1e21_V_per_m2": 0.196, "asymmetry": 0.0, "isotope": "53Cr", "quadrupole_coupling_size_MHz": 0.709, "highest_NQR_line_MHz": 0.355}, "S": {"Vzz_1e21_V_per_m2": -4.48, "asymmetry": 0.01, "Vzz_axis": "at 73° to its shortest bond (to Cr)", "isotope": "33S", "quadrupole_coupling_size_MHz": 7.52, "highest_NQR_line_MHz": 3.76}}}, "ground_state": {"method": "r²SCAN", "program": "dft", "energy_above_hull_meV_per_atom": 7, "magnetic_order": "ferromagnetic"}, "notes_on_the_results": {"notes": ["Among the atoms of S, Vzz lies along 3 different directions.", "By Löwdin's projections, S's p orbital along the axis of Vzz holds 1.64 electrons, and the two across it 1.54 each on average. These counts move charge from anions to cations, so they compare only between sites with like neighbours, and to about 0.03 electron. In our tests an imbalance of under 0.2 electron followed the gradient poorly.", "The remaining notes are on the crystal's structure and ground state.", "The crystal lies 7 meV per atom above another structure of this formula, a measured one (COD 9007441) in space group R-3.", "Without a U, the gap in r²SCAN of a compound with moments on an open d shell can be several times too narrow."]}, "run_times": {"this_property": ["r²SCAN single point with electric field gradients (10 atoms, 6×6×6 k-mesh, spin-polarised): 15 s on 4 vCPUs (AMD EPYC).", "r²SCAN single point (10 atoms, 6×6×6 k-mesh, spin-polarised): 27 s on 4 vCPUs (AMD EPYC).", "Together these used 2.8 vCPU-minutes."]}}